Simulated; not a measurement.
{"formula": "Cu2ZnSiS4", "space_group": "I-42m", "property": "orbital make-up of the electronic states", "method": {"name": "r²SCAN, with Löwdin's projections of the states", "program": "our DFT code", "known_error": "In our tests on 61 crystals, our DFT code and VASP agreed within 0.05 eV on a centre and 1 point on a share nine times in ten, but another choice of orbitals often changes a share by 10 to 60% of itself, and typically moves a centre by 0.1 eV, or by 0.3 for an early metal's d and 0.7 for a metal's p."}, "notes": ["Our DFT code projects the states on free atoms' orbitals, made orthogonal by Löwdin's method, and our own script averages over energy, so counts and shares are approximate.", "A shell's centre is the mean energy of the middle 80% of its filled states, over all its element's atoms, and its marks are the means around their 10% and 90% points. Its count includes its share of the bonds, so a formally empty shell has one too.", "In our tests against measurement (in arXiv:1505.05245 and arXiv:2007.11150), r²SCAN put the d states of Zn and Cd 1.6 to 3.2 eV too high.", "Energies are from the valence-band top, and states are counted down to −12 eV, or −17 for Zn 3d, Si 3p and S 3p. A shell may have gaps between its marks, so its centre is a mean and needn't be a level. Weight in a distant band can pull a mark far out, and the centre too.", "The shares of the highest filled and the lowest empty state are means over any states that are degenerate with them. Those within 0.3 eV can differ, since a flatter band nearby can outweigh that state.", "The remaining notes are on the crystal's structure and ground state.", "r²SCAN puts Cu's and Ag's filled d levels too high, so such a compound's gap is typically 0.6 to 1.1 eV too narrow, and can close."], "caution": "Some of these results are doubtful; see the notes after them.", "values": {"filled_shells": {"Cu 3d": {"electrons_per_atom": 9.8, "centre_eV": -1.84, "lower_mark_eV": -4.0, "upper_mark_eV": -0.7}, "Zn 3d": {"electrons_per_atom": 10.0, "centre_eV": -7.5, "lower_mark_eV": -7.7, "upper_mark_eV": -6.6}, "Si 3p": {"electrons_per_atom": 2.2, "centre_eV": null, "lower_mark_eV": null, "upper_mark_eV": -3.0}, "S 3p": {"electrons_per_atom": 4.9, "centre_eV": -4.39, "lower_mark_eV": -7.1, "upper_mark_eV": -1.2}}, "shares_within_0.3_eV_of_the_valence_band_top_percent": {"Cu 3d": 52, "S 3p": 43, "Si 3p": 1, "the rest": 3}, "shares_within_0.3_eV_of_the_conduction_band_bottom_percent": {"S 3p": 15, "Cu 3d": 2, "Si 3p": 1, "the rest": 82}, "shares_of_the_highest_filled_state_percent": {"Cu 3d": 50, "S 3p": 47, "Si 3p": 1, "the rest": 2}, "shares_of_the_lowest_empty_state_percent": {"S 3p": 10, "Cu 3d": 2, "the rest": 88}}, "structure": {"cell": {"a": 5.225, "c": 10.486}, "sites": [["Cu", "4d", 0, 0.5, 0.25], ["Zn", "2a", 0, 0, 0], ["Si", "2b", 0, 0, 0.5], ["S", "8i", 0.2333, 0.2333, 0.3772]], "relaxed_in": "r²SCAN", "starting_structure": "a calculated one from the Alexandria database"}, "ground_state": {"method": "r²SCAN", "program": "our DFT code", "energy_above_hull_meV_per_atom": 0, "magnetic_order": "none"}, "notes_on_the_results": {"notes": ["Part of Si 3p lies far down, among the s bands, which pull its lower mark down to −14.3 eV, and can pull its centre too, which comes out at −8.06 eV, so neither is given as a value.", "The rest of the states lies in shells that aren't named, such as most elements' outer s, or in no orbital, as between the atoms. At the conduction-band bottom it is so large that the named shells are a poor description. Most metals' empty p shells aren't projected on, so their neighbours' counts and shares take in part of that weight."]}, "run_times": {"this_property": ["Our DFT code, r²SCAN single point with density of states (8 atoms, 6×6×6 k-mesh, 12×12×12 k-mesh for the density of states): 12 s on 16 vCPUs (AMD EPYC)."]}}